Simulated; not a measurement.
{"formula": "FeNi3Cu4", "space_group": "C2/m", "property": "electric field gradients and quadrupole couplings", "method": {"name": "r²SCAN", "program": "our DFT code", "known_error": "In our tests on 74 crystals, none a known magnet or with a U, 83 quadrupole couplings lay typically 10% from the measured ones, but small ones can be far off, and in four salts with nearly degenerate d orbitals Fe's Mössbauer splittings were mostly 1.6 to 3 times too large."}, "notes": ["The gradients are for atoms at rest. Vzz is the tensor's principal value of largest size. A coupling is the size of eQVzz/h, for the isotope's tabulated quadrupole moment Q (Stone, IAEA, INDC(NDS)-0833, 2021). A site's number counts its element's sites in the structure's order.", "The gradients are those of the magnetic state, whose order, uneven filling of the orbitals or slight distortion can give a site a gradient or an asymmetry that the structure's symmetry forbids. Where it makes a site's atoms differ, the largest is given. An NQR line leaves out the hyperfine field of that order, which would split it.", "The remaining notes are on the crystal's structure and ground state.", "r²SCAN puts the magnetic metals Cr, Fe and Co too low in energy beside many of their compounds, so one that has been made can seem unstable, most of all where that element is among its competing phases.", "r²SCAN can give a metal moments that are too large, or that the real one lacks, and can choose the wrong order."], "caution": "Some of these results are doubtful; see the notes after them.", "values": {"sites": {"Fe": {"Vzz_1e21_V_per_m2": 3.91, "asymmetry": 0.95}, "Ni1": {"Vzz_1e21_V_per_m2": -1.43, "asymmetry": 1.0, "isotope": "61Ni", "quadrupole_coupling_size_MHz": 5.59, "highest_NQR_line_MHz": 3.22}, "Ni2": {"Vzz_1e21_V_per_m2": 1.29, "asymmetry": 0.27, "isotope": "61Ni", "quadrupole_coupling_size_MHz": 5.05, "highest_NQR_line_MHz": 2.56}, "Cu1": {"Vzz_1e21_V_per_m2": 0.16, "asymmetry": 0.57, "Vzz_axis": "at 31° to its shortest bond (to Cu)", "isotope": "63Cu", "quadrupole_coupling_size_MHz": 0.825, "highest_NQR_line_MHz": 0.434}, "Cu2": {"Vzz_1e21_V_per_m2": -1.02, "asymmetry": 0.54, "Vzz_axis": "at 38° to its shortest bond (to Cu)", "isotope": "63Cu", "quadrupole_coupling_size_MHz": 5.45, "highest_NQR_line_MHz": 2.85}}}, "structure": {"cell": {"a": 16.477, "b": 2.511, "c": 4.33, "beta": 95.71}, "sites": [["Fe", "2a", 0, 0, 0], ["Ni", "2d", 0, 0.5, 0.5], ["Ni", "4i", 0.1215, 0, 0.3632], ["Cu", "4i", 0.2523, 0, 0.7473], ["Cu", "4i", 0.3732, 0, 0.1374]], "relaxed_in": "r²SCAN", "starting_structure": "a calculated one from the Alexandria database"}, "ground_state": {"method": "r²SCAN", "program": "our DFT code", "energy_above_hull_meV_per_atom": 91, "magnetic_order": "antiferromagnetic", "kind_of_order_is_decided_in_this_method": false}, "notes_on_the_results": {"notes": ["At Cu1, a coarser mesh of k-points changes the gradient by 19%.", "By Löwdin's projections, Cu1's d orbitals hold 9.79 electrons, and dxy + dx²−y² − (dxz + dyz)/2 − dz² is 0.00, with z along the axis of Vzz; Cu2's d orbitals hold 9.76 electrons, and dxy + dx²−y² − (dxz + dyz)/2 − dz² is +0.01, with z along the axis of Vzz. These counts move charge from anions to cations, so they compare only between sites with like neighbours, and to about 0.03 electron. A positive imbalance makes Vzz more positive, but uneven p orbitals, which aren't counted, often outweigh it.", "The gradient at Ni1 and Ni2 is less sure than the known error says. In our repeats of gradients over 0.3 × 10²¹ V/m² that passed our other checks, our DFT code's and VASP's sizes differed by over a quarter at 17 of 48 sites of Ni and 12 of 44 of Ir, against 4% of all others.", "At Fe, Ni1 and Ni2, a coarser mesh of k-points may change the gradient by up to a quarter, or by 0.04 × 10²¹ V/m² where it is small.", "Where the asymmetry is near 1, Vzz's sign and axis say little.", "The remaining notes are on the crystal's structure and ground state.", "The magnetic order is undecided, since the lowest states are too close to rank with confidence."]}, "run_times": {"this_property": ["Our DFT code, r²SCAN single point with electric field gradients, 2 runs (16 atoms, spin-polarised): 2.4 min (504 k-points) and 3.9 min (1,056 k-points) on 16 vCPUs (AMD EPYC).", "Our DFT code, r²SCAN single point (16 atoms, 560 k-points, spin-polarised): 2.1 min on 16 vCPUs (AMD EPYC).", "Together these used 2.2 vCPU-hours."]}}